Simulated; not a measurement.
{"formula": "Ba2Ni2Sn2N", "space_group": "C2/m", "property": "relaxed structure and formation energy", "method": {"name": "r²SCAN", "program": "dft", "known_error": "On alloys and other crystals with few anions or none in our tests, it missed measured formation enthalpies by 0.05 eV per atom and volumes by 1.5% on average. Its competing phases and elements may have used one too. Put on one zero, their energies agreed within 0.13 meV per atom in nine of ten, but about one magnetic run in fifty ended in another state."}, "notes": ["A learned potential took the relaxation's first steps, and DFT finished it. No distortion of lower symmetry was looked for, except any that an order of spins or orbitals brings, so the crystal may be unstable against one.", "The values with spin–orbit coupling rest on a further run, with no atom moved. All the others leave it out.", "The hull is built from a list of measured and predicted phases of these elements, in the same method. Most of those were relaxed by a learned potential and then loosely by DFT, which in a few left the potential's cell as it was.", "In our tests the cohesive energies of 22 transition metals missed by 0.4 eV per atom on average, and a compound carries its elements' errors in proportion.", "The states at the Fermi level are averaged over about 0.1 eV.", "Our list of phases has no other structure of this formula, so none was compared."], "values": {"formation_energy_eV_per_atom": -0.575, "energy_above_hull_meV_per_atom": 0, "cohesive_energy_eV_per_atom": 4.1, "band_gap_eV": 0.0, "states_at_fermi_level_per_eV_per_atom": 0.43, "unenhanced_sommerfeld_coefficient_mJ_per_K2_per_mol_of_atoms": 1.01, "density_g_per_cm3": 6.24, "volume_Å3_per_atom": 24.47, "magnetic_order": "none", "formation_energy_with_spin_orbit_eV_per_atom": -0.576, "band_gap_with_spin_orbit_eV": 0.0, "states_at_fermi_level_with_spin_orbit_per_eV_per_atom": 0.43, "dimensions_of_bonding": 3, "is_polar": false, "nearest_neighbours_Å": {"Ni–N": 1.73, "Ni–Sn": 2.58, "Ba–N": 2.9}, "neighbours": {"Ba": "2 N at 2.90 Å (94° apart), 4 Ni (2 at 3.32 and 2 at 3.44 Å) and 6 Sn (2 at 3.70, 1 at 3.72 and 3 at 3.77 Å)", "Ni": "1 N at 1.73 Å, 3 Sn (2 at 2.58 and 1 at 2.60 Å) and 4 Ba (2 at 3.32 and 2 at 3.44 Å)", "Sn": "3 Ni (2 at 2.58 and 1 at 2.60 Å), 2 Sn at 3.22 Å and 6 Ba (2 at 3.70, 1 at 3.72 and 3 at 3.77 Å)", "N": "2 Ni at 1.73 Å (180° apart) and 4 Ba at 2.90 Å [NNi₂Ba₄ octahedron, angles 86 to 94°]"}, "shortest_distances_of_other_pairs_Å": {"Ni–Ni": 3.46, "Ba–Ba": 3.96}, "lowest_mixture_of_other_formulas": [{"formula": "BaSn", "space_group": "Cmcm", "share_of_atoms": 0.327, "formation_energy_eV_per_atom": -0.846, "structure_is_from": "the Materials Project"}, {"formula": "Ni3Sn2", "space_group": "Pnma", "share_of_atoms": 0.306, "formation_energy_eV_per_atom": -0.215, "structure_is_from": "the Materials Project"}, {"formula": "BaNiN", "space_group": "Pnma", "share_of_atoms": 0.306, "formation_energy_eV_per_atom": -0.586, "structure_is_from": "the Materials Project"}, {"formula": "BaN2", "space_group": "C2/c", "share_of_atoms": 0.061, "formation_energy_eV_per_atom": -0.68, "structure_is_from": "the Materials Project"}], "energy_above_that_mixture_meV_per_atom": -12}, "structure": {"cell": {"a": 12.719, "b": 4.253, "c": 7.756, "beta": 125.27}, "sites": [["Ba", "4i", 0.4427, 0, 0.189], ["Ni", "4i", 0.1556, 0, 0.2275], ["Sn", "4i", 0.207, 0, 0.6044], ["N", "2a", 0, 0, 0]], "relaxed_in": "r²SCAN", "before_relaxation": {"source": "a calculated one from the Alexandria database", "space_group": "C2/m", "cell": {"a": 12.683, "b": 4.286, "c": 7.845, "beta": 125.35}, "sites": [["Ba", "4i", 0.4416, 0, 0.1868], ["Ni", "4i", 0.1578, 0, 0.2283], ["Sn", "4i", 0.2028, 0, 0.6012], ["N", "2a", 0, 0, 0]]}}, "notes_on_the_results": {"notes": ["The formation energy is relative to bcc Ba, ferromagnetic fcc Ni, grey Sn and N₂ molecules.", "The relaxed crystal is itself among the listed phases, one from Alexandria.", "No lower state came from starting with parallel or opposed spins."]}, "run_times": {"relaxation_and_ground_state": ["The learned potential PET-OMat, first guess at the structure, which DFT may not use (7 atoms): 9 s on 4 vCPUs (Intel Xeon).", "r²SCAN single point, 8 runs (7 atoms): from 12 s (192 k-points, light settings) to 28 s (192 k-points, spin-polarised, light settings) on 4 vCPUs (AMD EPYC), summing to 2.4 min.", "r²SCAN single point, 5 runs: from 10 s (7 atoms, 540 k-points) to 17 s (14 atoms, 96 k-points, spin-polarised, light settings) on 16 vCPUs (AMD EPYC), summing to 63 s.", "r²SCAN relaxation, 2 runs (7 atoms): 12 s (240 k-points, 5 steps) and 22 s (540 k-points, 4 steps) on 16 vCPUs (AMD EPYC).", "r²SCAN single point with band energies (7 atoms, 288 k-points, bands at 386 k-points): 13 s on 16 vCPUs (AMD EPYC).", "r²SCAN single point with density of states (7 atoms, 135 k-points, 1,080-point k-mesh for the density of states): 16 s on 16 vCPUs (AMD EPYC).", "r²SCAN+SOC single point with density of states (7 atoms, 135 k-points, 1,080-point k-mesh for the density of states): 37 s on 16 vCPUs (AMD EPYC).", "Together these used 54 vCPU-minutes."]}}